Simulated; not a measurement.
{"material": "amorphous Al₆₁Hf₃₃Ti₆ oxide", "family": "amorphous high-κ oxides", "design": {"base": "Al", "second": "Ti", "second_percent": 6, "third": "Hf", "third_percent": 33, "fourth": null, "fourth_percent": 0, "nitrogen": 0}, "nominal_atomic_percent": {"Al": 22.63, "Hf": 12.24, "O": 62.89, "Ti": 2.23}, "method": "One cell of this glass, which learned potentials quenched from the melt and DFT then relaxed. One cell's values scatter about the glass's. Springs kept the hot anions from pairing. So fast a quench leaves more disorder than a real glass has, and the composition may really crystallise or unmix. VASP then calculated the cells in r²SCAN+rVV10 at one k-point, without spin. A cell counts as relaxed if no force is over 0.15 eV/Å. A learned potential proposes how the ions follow a strain or a field, and directions in which it slides are pinned. That can leave one cell's modulus a fifth too high. The moduli are Voigt's averages, an upper bound. Neighbours are counted within 1.32 times the cation's usual distance to its three nearest anions, and their means are over the cations. The mean bond length averages each kind of bond's median. The formation energy is from the elements' crystals and molecules, whose runs had their own cutoff and k-meshes, with no correction. The electrons' responses are plain r²SCAN's. The spectrum is of independent electrons on a finer mesh, with the empty bands raised by HSE06's shift. Tauc's line is fitted where α is 30,000 to 200,000 per cm, and no gap is given where it ends well below the cells' lowest transitions. The index is at 633 nm, from ε∞ in a finite field, with that spectrum's dispersion.", "check_against_measurements": {"summary": "Against measurements on dense films and bulk glasses of oxides and oxynitrides, this method's mean error, and its root-mean-square error in a change, were: density 1% low and 5% (45 cases); Young's modulus 18% low and 21% (29 cases); index 1% high and 3% (34 cases); dielectric constant κ 3% low and 37% (76 cases); Tauc gap 13% low and 23% (31 cases, and 1 with no value). Over amorphous materials of all sorts, they were 1% high and 2% for 50 bond lengths, and 1% high and 13% for 53 coordination numbers. No formation energy or thermal conductivity was compared.", "properties": {"density": {"bar": "met", "least_change_taken_as_resolved": "12%"}, "Young's modulus": {"bar": "missed, with an error in a change of 21% (23% among films), against a bar of 11% and 64% for predicting no change", "least_change_taken_as_resolved": "26%"}, "refractive index": {"bar": "missed, with an error in a change of 4.1% among films, against a bar of 3.5% and 19% for predicting no change", "least_change_taken_as_resolved": "7%"}, "dielectric constant κ": {"bar": "missed, with an error in a change of 37% (45% among films), against a bar of 15% and 90% for predicting no change", "least_change_taken_as_resolved": "57%"}, "Tauc gap": {"bar": "missed, with an error in a change of 23%, against a bar of 9% and 39% for predicting no change", "least_change_taken_as_resolved": "26%"}, "mean bond length": {"bar": "missed, with an error in a change of 2.7% among films, against a bar of 2% and 22% for predicting no change", "least_change_taken_as_resolved": "4%"}, "mean coordination number": {"bar": "missed, with an error in a change of 13% (15% among films), against a bar of 10% and 69% for predicting no change", "least_change_taken_as_resolved": "17%"}}}, "atoms_in_the_cell": {"Al": 22, "Hf": 12, "O": 61, "Ti": 2}, "density_g_per_cm3": 5.673, "youngs_modulus_gpa": 155.771, "mean_coordination": 5.167, "mean_bond_length_angstrom": 1.93, "formation_energy_ev_per_atom": -3.405, "static_dielectric_constant": 12.038, "refractive_index": 1.866, "tauc_gap_ev": 4.414, "bulk_modulus_gpa": 119.649, "shear_modulus_gpa": 60.705, "electronic_dielectric_constant": 3.4, "hse06_gap_between_levels_at_gamma_ev": 4.663, "failures": [], "structure_from_the_learned_potential": {"cubic_cell_side_angstrom": 10.394, "positions_angstrom": {"Al": [[2.414, 3.141, 6.302], [7.967, 1.907, 6.011], [0.328, 1.771, 2.209], [2.219, 3.793, 9.596], [3.666, 3.209, 2.661], [0.114, 4.301, 7.088], [3.298, 8.695, 8.036], [8.802, 9.159, 5.698], [6.169, 1.584, 4.005], [6.266, 3.915, 0.82], [1.218, 0.767, 10.089], [0.869, 7.37, 6.02], [4.851, 4.793, 6.03], [6.231, 3.066, 8.113], [6.686, 9.121, 3.144], [7.95, 4.578, 6.244], [0.586, 8.817, 8.627], [3.694, 6.046, 1.417], [8.345, 3.939, 3.328], [3.995, 1.196, 8.951], [7.834, 1.019, 1.189], [4.855, 1.043, 1.569]], "Hf": [[5.052, 5.895, 9.216], [6.099, 9.074, 9.874], [2.587, 8.905, 1.265], [0.417, 6.563, 1.141], [7.416, 6.732, 1.413], [8.537, 0.169, 8.335], [2.546, 0.787, 4.075], [5.574, 9.67, 6.384], [3.79, 7.826, 4.449], [8.918, 6.537, 8.595], [9.467, 3.726, 0.186], [10.03, 9.389, 2.984]], "O": [[5.305, 6.161, 5.001], [9.236, 0.643, 2.044], [6.381, 4.294, 9.411], [7.278, 4.691, 2.125], [7.608, 2.58, 4.229], [3.534, 4.009, 5.254], [10.201, 8.359, 4.988], [10.364, 6.103, 6.929], [1.683, 8.261, 7.352], [6.402, 8.64, 1.418], [4.355, 5.454, 7.519], [0.611, 5.544, 2.953], [2.367, 6.926, 0.582], [7.193, 8.372, 5.891], [2.061, 2.49, 2.707], [8.931, 5.734, 0.371], [9.131, 7.798, 1.832], [6.456, 0.691, 2.403], [8.213, 9.591, 3.947], [3.569, 4.839, 10.101], [3.625, 0.016, 2.207], [1.02, 3.998, 5.451], [2.224, 9.422, 9.575], [7.595, 2.639, 0.566], [0.579, 0.707, 3.758], [7.1, 7.191, 9.653], [7.616, 6.099, 7.006], [8.89, 0.427, 6.294], [7.012, 7.312, 3.368], [5.324, 9.293, 4.296], [9.662, 3.31, 2.35], [0.024, 7.5, 9.653], [4.099, 10.274, 7.791], [6.733, 9.606, 8.034], [1.173, 0.047, 1.316], [3.88, 7.576, 2.444], [4.875, 2.862, 1.345], [2.556, 1.924, 9.734], [4.229, 8.175, 6.496], [2.557, 1.495, 5.876], [9.283, 8.602, 7.654], [0.136, 2.077, 0.271], [9.113, 3.312, 6.336], [2.151, 6.578, 5.017], [4.474, 7.921, 9.262], [4.506, 1.979, 3.647], [8.152, 5.212, 4.613], [6.35, 3.831, 6.457], [7.771, 10.334, 10.208], [1.664, 3.702, 7.862], [9.399, 4.48, 8.605], [2.536, 9.275, 4.526], [7.568, 1.928, 7.906], [6.326, 1.031, 5.652], [5.448, 5.804, 0.966], [4.618, 2.549, 8.135], [4.975, 0.429, 10.29], [0.936, 4.603, 0.189], [1.134, 8.133, 2.358], [0.094, 0.137, 8.866], [3.316, 4.909, 2.736]], "Ti": [[7.023, 6.732, 5.074], [1.812, 4.985, 4.089]]}}, "structure_relaxed_by_dft": {"cubic_cell_side_angstrom": 10.368, "positions_angstrom": {"Al": [[2.428, 3.124, 6.291], [7.968, 1.911, 5.991], [0.334, 1.746, 2.201], [2.215, 3.791, 9.587], [3.661, 3.209, 2.7], [0.13, 4.285, 7.076], [3.283, 8.667, 8.007], [8.781, 9.137, 5.68], [6.167, 1.572, 4.004], [6.239, 3.92, 0.826], [1.217, 0.769, 10.058], [0.867, 7.341, 5.994], [4.844, 4.768, 6.007], [6.233, 3.065, 8.1], [6.656, 9.101, 3.129], [7.946, 4.586, 6.248], [0.58, 8.805, 8.592], [3.679, 6.017, 1.39], [8.344, 3.937, 3.327], [3.984, 1.198, 8.937], [7.81, 1.013, 1.186], [4.833, 1.049, 1.59]], "Hf": [[5.053, 5.894, 9.182], [6.073, 9.062, 9.842], [2.595, 8.887, 1.251], [0.421, 6.554, 1.126], [7.399, 6.726, 1.403], [8.511, 0.166, 8.305], [2.536, 0.767, 4.075], [5.545, 9.654, 6.364], [3.774, 7.789, 4.432], [8.899, 6.519, 8.583], [9.423, 3.716, 0.198], [10.005, 9.355, 2.981]], "O": [[5.285, 6.136, 4.975], [9.221, 0.62, 2.015], [6.388, 4.293, 9.389], [7.286, 4.687, 2.113], [7.598, 2.577, 4.215], [3.543, 3.972, 5.214], [10.16, 8.311, 4.963], [10.329, 6.08, 6.899], [1.674, 8.231, 7.323], [6.378, 8.627, 1.411], [4.341, 5.43, 7.493], [0.555, 5.533, 2.958], [2.361, 6.913, 0.562], [7.168, 8.355, 5.865], [2.056, 2.483, 2.724], [8.911, 5.729, 0.357], [9.104, 7.792, 1.816], [6.441, 0.689, 2.4], [8.182, 9.571, 3.932], [3.566, 4.836, 10.087], [3.627, 10.364, 2.229], [1.032, 3.973, 5.443], [2.211, 9.406, 9.541], [7.56, 2.63, 0.572], [0.568, 0.702, 3.759], [7.068, 7.177, 9.626], [7.581, 6.101, 7.007], [8.882, 0.427, 6.271], [6.986, 7.295, 3.352], [5.297, 9.275, 4.285], [9.643, 3.282, 2.348], [0.02, 7.498, 9.626], [4.091, 10.247, 7.782], [6.714, 9.575, 8.002], [1.201, 0.078, 1.32], [3.874, 7.547, 2.423], [4.858, 2.868, 1.368], [2.552, 1.931, 9.711], [4.215, 8.143, 6.476], [2.554, 1.47, 5.884], [9.258, 8.576, 7.62], [0.126, 2.077, 0.247], [9.106, 3.312, 6.313], [2.142, 6.544, 4.993], [4.446, 7.906, 9.243], [4.498, 1.95, 3.647], [8.141, 5.211, 4.608], [6.348, 3.828, 6.445], [7.74, 10.311, 10.175], [1.679, 3.698, 7.85], [9.384, 4.463, 8.581], [2.499, 9.225, 4.518], [7.569, 1.934, 7.889], [6.327, 1.031, 5.652], [5.441, 5.782, 0.962], [4.622, 2.542, 8.117], [4.942, 0.431, 10.284], [0.931, 4.6, 0.207], [1.134, 8.114, 2.337], [0.087, 0.141, 8.842], [3.279, 4.905, 2.727]], "Ti": [[7.002, 6.722, 5.059], [1.779, 4.958, 4.058]]}}, "run_times": ["melt and quench on the learned potential PET-MAD-S 1.6 (with VASP's single points, to correct its pressure), 6 runs (97 to 100 atoms): 6,306 to 8,208 s each on 4 vCPUs (AMD EPYC).", "r²SCAN+rVV10 relaxation in VASP, 6 runs (97 to 100 atoms): 224 to 560 s each on 16 vCPUs (AMD EPYC, Intel Xeon).", "r²SCAN response to a field in VASP, 4 runs (97 to 100 atoms): 687 to 1,494 s each on 16 vCPUs (AMD EPYC, Intel Xeon).", "r²SCAN+rVV10 force constants in VASP, 4 runs (97 to 100 atoms): 517 to 817 s each on 16 vCPUs (AMD EPYC, Intel Xeon).", "r²SCAN+rVV10 elastic constants in VASP, 6 runs (97 to 100 atoms): 1,036 to 1,247 s each on 16 vCPUs (AMD EPYC, Intel Xeon).", "HSE06 levels in VASP, 4 runs (97 to 100 atoms): 128 to 271 s each on 16 vCPUs (AMD EPYC, Intel Xeon).", "r²SCAN optical spectrum in VASP, 4 runs (97 to 100 atoms): 459 to 897 s each on 16 vCPUs (AMD EPYC, Intel Xeon)."]}